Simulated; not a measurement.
{"fragment": "Co", "formula": "Co", "covered_by": "Cl*, 9 in the cell, or 8.1 a nm²", "face": "CoSi₂(111)", "about": "Part of a network of reactions for the thermal atomic layer deposition of CoSi2 on itself. The slab was cut from the crystal at rev-vdW-DF2's lattice (a = 5.349 Å), and is 10.7 Å thick, with its lowest 50% of atoms held and Si outermost. In rev-vdW-DF2 it had the lowest surface energy of 18 endings of 9 low-index faces that aren't polar, each in its smallest cell, at chemical potentials midway between those of the film's equilibria with its two neighbouring solids. In rev-vdW-DF2's tests of this slab with Cl, CO and an adatom, a finer k-mesh than the energies' moved an energy of adsorption by up to 0.02 eV (1.6%), a wider cell (where the site was the same) by 0.01 eV (1.2%), and more held layers by 0.09 eV (7.5%), where the percentages are of those energies' mean size.", "method": "Plane-wave PAW DFT in our DFT code. rev-vdW-DF2 made the structures and vibrations, from starts that learned potentials proposed, and r²SCAN+rVV10, optB88-vdW and RPBE are single points on those structures. optB88-vdW is close kin to rev-vdW-DF2, so their agreement shows little. RPBE has no dispersion, so it binds large fragments too weakly, to the slab and to each other. A star marks what is adsorbed. Energies are electronic, with no zero-point energy unless they say so. PET-MAD ran with D3 dispersion. The slab is Co36Si72, with its lowest 54 atoms held, in a cell of 1.12 nm² by 25 Å, with a dipole correction. Its k-mesh is 2×2 shifted for structures and 3×3 shifted for energies, which are extrapolated from a Gaussian smearing of 0.2 eV. Each energy had a search for lower electronic states. rev-vdW-DF2's also tested for a magnet, and the other methods have spin only where it found one. In a bond or a structure the slab's atoms are marked (s) and the layer's (l), and z is from the slab's highest atom under the layer alone. Atoms count as bonded within 1.22 times the sum of their covalent radii plus 0.1 Å, and hollows of different stacking aren't told apart. Wavenumbers are with the slab held still, so by the reduced mass the stretch of a bond to one of its atoms is too low, by up to about half where that atom is much the lighter. The layer is held still too, so the stretch of a heavy atom's bond to one of its light atoms can be several times too low. The layer's copies are spectators, and whatever the equation names is added to them. Every structure has that same count, which stay whole on the slab but are arranged anew, and its energy is taken against the layer alone, as its own search arranged it, which needn't be the lowest way. What is added can squeeze the spectators into the rest of a small cell, which can cost more than on a wide face at this coverage. Only a metal atom that is added, bare or in a complex, may bond to spectators, and not if one of its ligands is their like. Any other bond to one counts as another species, and so as another step. Whether such a layer would form, or last at a process's temperature, isn't tested here.", "the_layer_alone_in_rev-vdW-DF2": {"copies_by_their_bonds": {"Cl to 1 Si": 9}, "it_rebuilds_the_face": "It moves atoms of the slab by up to about 0.9 Å."}, "known_errors": ["Against 9 binding energies of H, O and small molecules on Ru, Rh and Ir, derived from measurements, the mean absolute error was 0.33 eV (29% of the mean size) in rev-vdW-DF2, 0.49 (43%) in r²SCAN+rVV10, 0.33 (29%) in optB88-vdW and 0.29 (25%) in RPBE. In rev-vdW-DF2, all of them were too strong. RPBE's error is mostly that of NH₃ and two alkanes, which it binds too weakly or not at all. In rev-vdW-DF2, 7 differences between them of over 0.2 eV (0.61 on average) were 25% off, and 100% had the right sign. So rev-vdW-DF2 missed our pass mark (0.2 eV and 25%, with differences under 50% off and 85% right in sign). Trends between faces are barely tested. No measured case had a halogen, a precursor or a large ligand, or was on Mo or a compound.", "That check is of clean faces. Among spectators only two values were checked, water's binding among O on Ru and CO's barrier to burning among O on Rh (with 0.44 of a layer, against the measured 0.5), and the mean absolute error was 0.18 eV (20% of the mean size) in rev-vdW-DF2, 0.33 (37%) in r²SCAN+rVV10, 0.18 (21%) in optB88-vdW and 0.27 (30%) in RPBE. These are too few for a pass.", "A lower arrangement may exist. A fragment that is no step's reactant has seldom had such a start.", "Of 161 random states and tops on covered faces, a search twice as long from another seed found one lower by over 0.1 eV for 29 (18%), by 1.12 eV at most, and only a higher one for 25. It found one for 1 of the 2 that had none.", "In 14 random cases with no spin in the narrower cells, VASP's r²SCAN+rVV10 gave the saddles' heights over their two ends within 0.008 eV of this program's on average (1.0% of their mean size), and 0.04 eV at worst."], "search": "The learned potential PET-MAD relaxed 65 starts, and then 32 changes to the lowest. Some were set aside, as a spectator rose out of contact with the slab (5 starts). Another learned potential relaxed the lowest again. DFT relaxed 2 of the proposed structures.", "reaction": "Co(solid) → Co*", "its_energy_eV": {"covered": {"rev-vdW-DF2": 0.36, "r²SCAN+rVV10": 0.01, "optB88-vdW": 0.44, "RPBE": 0.3, "range": "0.43 eV, 155% of their mean size (0.43 eV without RPBE)", "signs": "too near zero to tell"}, "clean": {"rev-vdW-DF2": -0.24, "r²SCAN+rVV10": -0.29, "optB88-vdW": -0.21, "RPBE": -0.38}}, "rise_from_the_clean_face_eV": {"rev-vdW-DF2": 0.6, "r²SCAN+rVV10": 0.29, "optB88-vdW": 0.65, "RPBE": 0.68, "range": "0.39 eV, 70% of their mean size (0.36 eV without RPBE)", "signs": "agree"}, "in_rev-vdW-DF2": {"bonded": "Co to 3 Co and 4 Si; Co to a spectator's Cl (×3)", "bonded_on_the_clean_face": "Co to 3 Co and 4 Si", "bonds_to_the_slab_Å": {"Co1–Si(s)": [2.31, 2.37, 2.37, 2.41], "Co1–Co(s)": [2.75, 2.77, 2.77]}, "bader_charge_e": 0.22, "work_function_eV": {"the_layer_alone": 5.96, "with_it": 5.73}, "moment_of_the_cell_μB": 1.41, "wavenumbers_cm-1": "167 171 215", "to_the_nearest_spectators_Å": ["Co1–Cl(l) 2.46", "Co1–Cl(l) 2.51", "Co1–Cl(l) 2.51"], "structure_Å": "Co1 0.00 0.00 0.77; Si(s) -0.02 0.01 -1.53; Co(s) 1.84 -1.06 -0.97; Co(s) -0.03 2.16 -0.97; Co(s) -1.89 -1.05 -0.97; Si(s) -0.03 -2.23 -0.01; Si(s) -1.97 1.14 -0.01; Si(s) 1.92 1.14 -0.01; Cl(l) -1.78 1.03 2.12; Cl(l) 0.01 -2.10 2.13; Cl(l) 1.83 1.04 2.13"}, "notes_on_the_results": {"doubts": ["Co*, with the layer, moves an atom of the slab by about 0.92 Å, so it doesn't simply lie on the face as that was cut."]}, "run_times": ["a search for a fragment's layers with the learned potential PET-MAD (126 atoms): 2,509 s on 16 vCPUs (AMD EPYC).", "anneals by molecular dynamics, and relaxations with a learned potential, and not DFT (117 atoms): 111 s on one shared H100.", "relaxations with a learned potential, and not DFT, 2 runs (117 to 118 atoms): 1 s each on one shared H100.", "rev-vdW-DF2 relaxation of a slab in our DFT code, 4 runs (117 to 118 atoms): 76 to 508 s each on 16 vCPUs (AMD EPYC, Intel Xeon).", "rev-vdW-DF2 single point on a slab in our DFT code, with a search for lower electronic states, 3 runs (117 atoms): 31 to 690 s each on 16 vCPUs (AMD EPYC, Intel Xeon).", "a search for a fragment's poses with the learned potential PET-MAD (109 atoms): 105 s on 16 vCPUs (AMD EPYC).", "a search for a fragment's poses among spectators with the learned potential PET-MAD (118 atoms): 346 s on 16 vCPUs (AMD EPYC).", "r²SCAN+rVV10 single point on a slab in our DFT code, with a search for lower electronic states (117 atoms): 171 s on 16 vCPUs (AMD EPYC).", "optB88-vdW single point on a slab in our DFT code, with a search for lower electronic states (117 atoms): 87 s on 16 vCPUs (Intel Xeon).", "RPBE single point on a slab in our DFT code, with a search for lower electronic states (117 atoms): 36 s on 16 vCPUs (AMD EPYC).", "rev-vdW-DF2 single point on a slab in our DFT code, with a search for lower electronic states (118 atoms): 170 s on 32 vCPUs (AMD EPYC).", "rev-vdW-DF2 force constants of an adsorbate by finite differences in our DFT code (118 atoms): 258 s on 16 vCPUs (Intel Xeon).", "r²SCAN+rVV10 single point on a slab in our DFT code, with a search for lower electronic states (118 atoms): 345 s on 32 vCPUs (Intel Xeon).", "optB88-vdW single point on a slab in our DFT code, with a search for lower electronic states (118 atoms): 220 s on 32 vCPUs (Intel Xeon).", "RPBE single point on a slab in our DFT code, with a search for lower electronic states (118 atoms): 113 s on 32 vCPUs (AMD EPYC)."]}